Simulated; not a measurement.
{"formula": "Ca3Pd2Ge7", "space_group": "Cmmm", "property": "orbital make-up of the electronic states", "method": {"name": "r²SCAN, with Löwdin's projections of the states", "program": "our DFT code", "known_error": "In our tests on 61 crystals, our DFT code and VASP agreed within 0.05 eV on a centre and 1 point on a share nine times in ten, but another choice of orbitals often changes a share by 10 to 60% of itself, and typically moves a centre by 0.1 eV, or by 0.3 for an early metal's d and 0.7 for a metal's p."}, "notes": ["Our DFT code projects the states on free atoms' orbitals, made orthogonal by Löwdin's method, and our own script averages over energy, so counts and shares are approximate.", "A shell's centre is the mean energy of the middle 80% of its filled states, over all its element's atoms, and its marks are the means around their 10% and 90% points. Its count includes its share of the bonds, so a formally empty shell has one too.", "Energies are from the Fermi level, and states are counted down to −12 eV, or −17 for Ge 4s and Ge 4p. A shell may have gaps between its marks, so its centre is a mean and needn't be a level. Weight in a distant band can pull a mark far out, and the centre too.", "Densities of states are of both spins, and are converged to about 5%, except beside narrow peaks and in dips. Those at the Fermi level are averaged over about 0.1 eV, so beside a steep edge they take in its tail.", "The rest of the states lies in shells that aren't named, such as most elements' outer s, or in no orbital, as between the atoms. Most metals' empty p shells aren't projected on, so their neighbours' counts and shares take in part of that weight.", "The empty d shell of Ca is projected on for the shares, and not for the counts.", "The d shell of Ca is wide enough to take in part of the neighbours' states, so its weight at the Fermi level can be too high."], "values": {"filled_shells": {"Pd 4d": {"electrons_per_atom": 9.3, "centre_eV": -3.96, "lower_mark_eV": -5.5, "upper_mark_eV": -2.1}, "Ge 4s": {"electrons_per_atom": 1.6, "centre_eV": -8.33, "lower_mark_eV": -10.9, "upper_mark_eV": -2.4}, "Ge 4p": {"electrons_per_atom": 2.9, "centre_eV": -3.03, "lower_mark_eV": -7.4, "upper_mark_eV": -0.6}}, "states_at_the_fermi_level_per_eV_per_atom": 0.43, "mean_states_per_eV_per_atom_in_ranges_from_the_fermi_level": {"−1.5 to 0 eV": 0.44, "−0.3 to 0 eV": 0.39, "0 to 0.3 eV": 0.39, "0 to 1.5 eV": 0.32}, "shares_at_the_fermi_level_percent": {"Ge 4p": 58, "Ca 3d": 17, "Ge 4s": 12, "Pd 4d": 9, "the rest": 5}, "states_at_the_fermi_level_per_eV_per_atom_of_its_element": {"Ca 3d": 0.29, "Pd 4d": 0.23, "Ge 4s": 0.086, "Ge 4p": 0.43}}, "structure": {"cell": {"a": 4.222, "b": 26.419, "c": 4.366}, "sites": [["Ca", "2a", 0, 0, 0], ["Ca", "4j", 0, 0.3188, 0.5], ["Pd", "4i", 0, 0.1311, 0], ["Ge", "2c", 0.5, 0, 0.5], ["Ge", "4i", 0, 0.2237, 0], ["Ge", "4i", 0, 0.4185, 0], ["Ge", "4j", 0, 0.0822, 0.5]], "relaxed_in": "r²SCAN", "starting_structure": "a calculated one from the Alexandria database"}, "ground_state": {"method": "r²SCAN", "program": "our DFT code", "energy_above_hull_meV_per_atom": 113, "magnetic_order": "none"}, "notes_on_the_results": {"notes": ["Within 1.5 eV of the Fermi level the density of states, per eV and atom and averaged over about 0.1 eV, is highest (0.51) at −1.30 eV. Within 1.5 eV of the Fermi level it is lowest (0.26) at +1.00 eV."]}, "run_times": {"this_property": ["Our DFT code, r²SCAN single point with density of states, 2 runs (12 atoms, 648 k-points, 3,840-point k-mesh for the density of states): 71 to 80 s each on 16 vCPUs (AMD EPYC).", "Of these, the runs added for the analysis of the shells (methods run: r²SCAN) used 21 vCPU-minutes.", "Of these, the runs added for the analysis of the Fermi level (methods run: r²SCAN) used 19 vCPU-minutes.", "A calculation may also rest on runs that weren't added for it."]}}